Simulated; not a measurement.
{"formula": "Ca3BN3", "space_group": "P4/mmm", "property": "point defect", "of": {"defect": "interstitial Ca"}, "method": {"name": "r²SCAN supercell at one k-point, searched from several starting structures in PBEsol, relaxed in VASP, given its energies by single points in our DFT code, corrected for its size, and set against HSE06's band edges", "program": "VASP 6.6.1 for the supercells' structures, with our DFT code for their energies, our DFT code for the band edges and the permittivity, and pydefect 0.10.1 for the correction", "known_error": "This sort of defect wasn't checked systematically, but donors' levels deeper than 0.1 eV were 0.4 eV from measured ones on average, and anion vacancies' 0.6 eV; formation energies were 0.5 eV off for Schottky and Frenkel pairs, nearly all in halides, and a like calculation of neutral oxygen vacancies was 0.8 eV off. All those tests but the oxygen vacancies' had VASP's energies for the supercells, and not our DFT code's. The cells weren't relaxed again in our DFT code, which would usually change the energies only slightly."}, "notes": ["Charges from +2 to 0 were calculated, in a supercell of 56 atoms whose images lie 10.0 Å apart. There, at one mean-value k-point, away from Γ, VASP relaxed seven defect structures with PBEsol, and then, with r²SCAN, the best at each charge that the defect held. A relaxation stops, often at its first step in the second functional, once it is predicted to gain under 4 meV more in the first or 8 meV in the second, and that gain is counted. One that runs out of steps may have up to 50 meV left. The size correction (after Kumagai and Oba) uses a static permittivity of 14.7 to 16.2 by axis.", "N₂ is taken as no richer than at 1000 K and 1 bar, and all else is at 0 K."], "caution": "Some of these results are doubtful; see the notes after them.", "values": {"host_band_gap_eV": 1.33, "stable_charges": [2, 1, 0], "further_charges_may_be_stable": true, "transition_levels": [{"charges": "+2/+1", "above_valence_band_eV": 1.25, "below_conduction_band_eV": 0.08}, {"charges": "+1/0", "above_valence_band_eV": null, "below_conduction_band_eV": null}], "formation_energy_with_fermi_level_at_valence_band_top_eV": {"+2": 2.23, "+1": 3.48, "0": 4.74}, "formation_energy_with_fermi_level_in_mid_gap_eV": 3.56, "growth_for_these_energies": {"favours_the_defect": "most", "chemical_potentials_from_elements_at_0_K_eV": {"Ca": 0.0}, "in_equilibrium_with": ["elemental Ca"]}, "opposite_growth": {"chemical_potentials_from_elements_at_0_K_eV": {"Ca": -1.15}, "in_equilibrium_with": ["N₂ gas at 1000 K and 1 bar", "solid Ca₃B₂N₄ from the Materials Project"], "adds_to_formation_energy_eV": 1.15}, "unpaired_electrons": {"+2": 0, "+1": 1, "0": 0}}, "structure": {"cell": {"a": 3.548, "c": 8.108}, "sites": [["Ca", "1a", 0, 0, 0], ["Ca", "2h", 0.5, 0.5, 0.2771], ["B", "1b", 0, 0, 0.5], ["N", "1c", 0.5, 0.5, 0], ["N", "2g", 0, 0, 0.334]], "relaxed_in": "r²SCAN", "starting_structure": "a measured one from the Crystallography Open Database"}, "ground_state": {"method": "r²SCAN", "program": "our DFT code", "energy_above_hull_meV_per_atom": 0, "magnetic_order": "none"}, "notes_on_the_results": {"notes": ["Aligned by the mean electrostatic potential, HSE06's valence-band top lies 0.38 eV below r²SCAN's, and its conduction-band bottom 0.08 eV above r²SCAN's, whose gap is 0.87 eV with the supercell's settings. Unless it is said below, a deep level stays put while those edges move, so its depth changes by that edge's shift.", "The formation energies and levels are from single points in our DFT code with r²SCAN, at the same k-point, on the structures that VASP relaxed: the perfect cell's and the defect's at charges of +2, +1 and 0. The elements' energies are our DFT code's too, as the chemical potentials are. The structures, the spins and the orbitals that decide which states count are VASP's. So are r²SCAN's own gap and band edges above.", "At a charge of +1 the electron has a wide orbital made of the band's own states, so that electron's energy is counted from the conduction-band bottom, and moves with it from r²SCAN to HSE06. It isn't clear whether one of its orbitals shifts with a band edge from r²SCAN to HSE06, which leaves its donor level and its acceptor level unsettled.", "At a charge of +2, it has 4 N at 2.16 to 2.30 Å and 4 Ca at 2.53 to 2.62 Å. At a charge of +1, with one unpaired electron and 33% of the atoms' spin on two Ca, it has 4 N at 2.18 to 2.30 Å and 4 Ca at 2.53 to 2.63 Å. At a charge of 0, it has 4 N at 2.18 to 2.30 Å and 4 Ca at 2.53 to 2.64 Å.", "No run was made at a negative charge, since the search stops where PBEsol shows no level of the defect's own for more electrons, so such a state isn't ruled out. Not every starting structure settled in the search for a distortion that traps an electron at a charge of +2, so a lower state at a charge of +1 may have been missed.", "These numbers aren't settled, and are only for information. Counted from the valence-band top, the runs put the level (+1/0) at 1.26 eV.", "The charge +1 is stable by only 0.01 eV, which is within this method's error, so it may not be stable at all. Only its likeliest places were calculated, so a lower one may have been missed. Only the nearest neighbours are listed, so longer bonds may be left out.", "The remaining notes are on the crystal's structure and ground state.", "At its size, the gap in r²SCAN is typically 20 to 40% too narrow, by our tests, and can be under half the real one."]}, "run_times": {"this_property": ["Our DFT code, r²SCAN single point, 5 runs: from 6 s (7 atoms, 100 k-points) to 51 s (57 atoms, 1 k-point, spin-polarised, charged cell) on 4 vCPUs, summing to 2.2 min.", "Our DFT code, HSE06 single point (7 atoms, 144 k-points): 15 s on 16 vCPUs (AMD EPYC).", "Our DFT code, r²SCAN single point with band energies (7 atoms, 216 k-points, bands at 4 k-points): 6 s on 4 vCPUs (AMD EPYC).", "Our DFT code, r²SCAN DFPT Γ-point phonons, permittivity and Born charges with their ground state (7 atoms, 216 k-points, further k-points of its own for the field's response): 26 s on 16 vCPUs (AMD EPYC).", "pydefect, finite-size charge corrections, 7 runs: 2 to 3 s each on 4 vCPUs (AMD EPYC), summing to 19 s.", "Its runs, timed or not, include those on the perfect crystal, and any on an element, but not those behind its hull of competing phases."]}}